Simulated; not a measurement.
{"formula": "Al4TiO8", "space_group": "C2/m", "property": "point defect", "of": {"defect": "Ti vacancy"}, "method": {"name": "r²SCAN supercell at one k-point, searched from several starting structures in PBEsol, corrected for its size, and set against HSE06's band edges", "program": "VASP 6.6.1, with our DFT code for the band edges and the permittivity, and pydefect 0.10.1 for the correction", "known_error": "This sort of defect wasn't checked systematically, but donors' levels deeper than 0.1 eV were 0.4 eV from measured ones on average, and anion vacancies' 0.6 eV; formation energies were 0.5 eV off for Schottky and Frenkel pairs, nearly all in halides, and a like calculation of neutral oxygen vacancies was 0.8 eV off."}, "notes": ["Charges from +4 to −4 were calculated, in a supercell of 104 atoms whose images lie 11.0 Å apart. There, at one mean-value k-point, away from Γ, VASP relaxed 72 defect structures with PBEsol, and then, with r²SCAN, the best at each charge that the defect held. A relaxation stops, often at its first step in the second functional, once it is predicted to gain under 4 meV more in the first or 8 meV in the second, and that gain is counted. One that runs out of steps may have up to 50 meV left. The size correction (after Kumagai and Oba) uses a static permittivity of 8 to 43 by axis.", "Each charge's spin was chosen at a k-point that splits degenerate levels, and in PBEsol unless another came close there, so a higher one may be the true one. Only the nearest neighbours are listed, so longer bonds may be left out.", "The remaining notes are on the crystal's structure and ground state.", "The gap in r²SCAN is typically 20 to 30% too narrow, by our tests."], "caution": "Some of these results are doubtful; see the notes after them.", "structure": {"cell": {"a": 11.724, "b": 2.935, "c": 9.248, "beta": 123.82}, "sites": [["Al", "4i", 0.238, 0, 0.6323], ["Al", "4i", 0.4631, 0, 0.2892], ["Ti", "2a", 0, 0, 0], ["O", "4i", 0.1047, 0, 0.6846], ["O", "4i", 0.1702, 0, 0.2259], ["O", "4i", 0.3564, 0, 0.5435], ["O", "4i", 0.439, 0, 0.0834]], "relaxed_in": "r²SCAN", "starting_structure": "a calculated one, made by putting other elements into a structure from the Materials Project or the Crystallography Open Database and relaxing it with the learned potential PET-OMat"}, "values": {"stable_charges": null, "transition_levels": null, "formation_energy_with_fermi_level_at_valence_band_top_eV": null, "formation_energy_with_fermi_level_in_mid_gap_eV": null}, "ground_state": {"method": "r²SCAN", "program": "our DFT code", "energy_above_hull_meV_per_atom": 21, "magnetic_order": "none"}, "notes_on_the_results": {"notes": ["The band edges are HSE06's, by our DFT code, 4.2 eV apart. Aligned by the mean electrostatic potential, HSE06's valence-band top lies 0.84 eV below r²SCAN's, and its conduction-band bottom 0.45 eV above r²SCAN's, whose gap is 2.88 eV with the supercell's settings. Unless it is said below, a deep level stays put while those edges move, so its depth changes by that edge's shift.", "The defect's levels aren't settled, since at a charge of −3 a run didn't finish or didn't settle.", "The study goes on without counting those runs of the defect, so none of the numbers below is settled. That leaves no calculated state at a charge of −3, though one there may be stable. It may lie far lower, so any formation energy below may be far too high, and any charge beyond those that were calculated is a guess. As the Fermi level rises through the gap, the defect's charge goes from +2 to +1, then −1, then −2, then −4. (+2/+1) lies 0.21 eV above the valence-band top and 3.96 eV below the conduction-band bottom. (+1/−1) lies 1.86 eV above the valence-band top and 2.32 eV below the conduction-band bottom. It takes more than one electron at once (negative U), and there the charge 0 lies 0.18 eV higher. (−1/−2) lies 1.93 eV above the valence-band top and 2.25 eV below the conduction-band bottom. (−2/−4) isn't settled: at a charge of −3, a state that holds its hole may be missing. Whatever that state's energy, the charges −2 and −4 cross 2.74 eV above the valence-band top and 1.43 eV below the conduction-band bottom. The charge of −2 may not be stable at all, since the state at a charge of −3 may lie lower.", "At a charge of −4, its 6 nearest O (at first 1.93 to 1.97 Å away) move about 0.2 Å outwards. At a charge of −2, with two unpaired electrons and 77% of the atoms' spin on two O, its 6 nearest O (at first 1.93 to 1.97 Å away) move about 0.15 Å outwards. At a charge of −1, with one unpaired electron and 77% of the atoms' spin on one O, its 6 nearest O (at first 1.93 to 1.97 Å away) move by up to 0.3 Å outwards and 0.4 Å inwards, and two O have formed a bond of 1.51 Å. At a charge of +1, with one unpaired electron and 60% of the atoms' spin on two O, one O atom nearby moves 3.3 Å, into the empty site, and then has 2 O at 1.36 to 1.46 Å. At a charge of +2, one O atom nearby moves 2.5 Å, into the empty site, and then has 2 O at 1.33 to 1.43 Å.", "Formation energy, not settled: 7.35 eV with the Fermi level in mid-gap (5.67 eV at the valence-band top and 0.31 eV at the conduction-band bottom), under the conditions of growth that favour the defect most, with a chemical potential, counted from the element at 0 K, of −7.78 eV for Ti, in equilibrium with O₂ gas at 1000 K and 1 bar and solid TiO₂ from the Materials Project. Under the conditions that favour it least, it costs 5.80 eV more. These energies put the crystal 21 meV per atom above its competing phases of other formulas, which is within the functional's error, so it is taken as level with them, which narrows the chemical potentials' range or fixes them.", "At a charge of +1 the defect can capture an electron from the conduction-band bottom, which frees 2.14 eV. Its luminescence isn't settled, since its levels aren't, so these numbers are only for information. The atoms then move, by 2.6 amu^½ Å in mass-weighted distance, and give 0.91 eV to phonons, so the emission peaks at 1.23 eV. Of that relaxation, 0.46 eV is the correction for the cell's size, mostly for the ions' polarisation beyond it. The motion and its forces are only those within the cell. By the forces that set off that motion, the phonons' mean energy is 104 meV, and so the Huang–Rhys factor is 8.7. That makes the band 0.72 eV wide at half its height in the cold, and 0.74 eV at 300 K. The two states' parabolas cross 0.42 eV up, which is the classical barrier to capture without light. Any error in HSE06's gap passes into these energies. This capture is at the level (+1/0), 2.03 eV above the valence-band top and 2.14 eV below the conduction-band bottom. That isn't among the levels above, since the state at a charge of 0 misses being stable by 0.18 eV where it comes nearest. In that state, one O atom nearby moves 2.9 Å, into the empty site, and then has 2 O at 1.48 to 1.57 Å.", "At a charge of −2 at least one starting structure didn't settle, or rearranged the whole cell, and is left out. At a charge of −2 or above, the vacancy's holes can bond the anions around it in many ways. So further starting structures brought those anions together, or moved one towards the empty site. The most promising new structures, if any, were also relaxed in r²SCAN, and count where it finds them clearly lower. A still lower one isn't ruled out. That near the valence-band top, and at so high a charge, (+2/+1) may not lie in the gap at all, given the error of the correction for the cell's size. Not every starting structure settled in the search for a distortion that traps a hole at a charge of −4, so a lower state at a charge of −3 may have been missed.", "These further numbers aren't settled. At a charge of −3 the search for a trapped hole found one that is bound by 3.38 eV, but its level reached the gap's other edge, where this method can't follow it. The distortion that traps the hole costs 0.36 eV, so that its light would peak at 0.44 eV. With a calculated band mass of 4 free-electron masses, a hydrogen-like model would bind the hole at a charge of −3 by roughly 3 eV, though it doesn't hold for so tight an orbit."]}, "run_times": {"this_property": ["Our DFT code, r²SCAN single point (13 atoms, 80 k-points): 6 s on 4 vCPUs (Intel Xeon 6975P-C).", "Our DFT code, HSE06 single point with band energies (13 atoms, 108 k-points, bands at 3 k-points): 63 s on 16 vCPUs (AMD EPYC).", "Our DFT code, r²SCAN single point with band energies (13 atoms, 144 k-points, bands at 4 k-points): 9 s on 4 vCPUs (AMD EPYC).", "Our DFT code, r²SCAN DFPT Γ-point phonons, permittivity and Born charges with their ground state (13 atoms, 108 k-points, further k-points of its own for the field's response): 40 s on 4 vCPUs (Intel Xeon 6975P-C).", "pydefect, finite-size charge corrections, 75 runs: 2 to 5 s each on 4 vCPUs, summing to 3.4 min.", "Its runs, timed or not, include those on the perfect crystal, and any on an element, but not those behind its hull of competing phases."]}}